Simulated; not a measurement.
{"step": "CH2C(CH)OH* → CH2C(CH)O* + H*", "face": "Ru(0001)", "about": "Part of a network of reactions for the thermal atomic layer deposition of Ru on itself. The slab was cut from the crystal at rev-vdW-DF2's lattice (a = 2.711, c = 4.276 Å), and is 6.4 Å thick, with its lowest 50% of atoms held. In rev-vdW-DF2's tests of this slab with Cl, CO and an adatom, a finer k-mesh than the energies' moved an energy of adsorption by up to 0.01 eV (0.5%), a wider cell (where the site was the same) by 0.01 eV (0.6%), and more held layers by 0.07 eV (3.3%), where the percentages are of those energies' mean size.", "method": "Plane-wave PAW DFT in our DFT code. rev-vdW-DF2 made the structures and vibrations, from starts that learned potentials proposed, and r²SCAN+rVV10, optB88-vdW and RPBE are single points on those structures. optB88-vdW is close kin to rev-vdW-DF2, so their agreement shows little, and RPBE has no dispersion, so it binds large fragments too weakly. A star marks what is adsorbed. Each fragment is alone in its cell on a clean face, where a film that grows is crowded and rough. Energies are electronic, with no zero-point energy unless they say so. The slab is Ru64, with its lowest 32 atoms held, in a cell of 1.02 nm² by 22.5 Å, with a dipole correction. Its k-mesh is 2×2 shifted for structures and 3×3 shifted for energies, which are extrapolated from a Gaussian smearing of 0.2 eV. Each energy had a search for lower electronic states. rev-vdW-DF2's also tested for a magnet, and the other methods have spin only where it found one. Wavenumbers are with the slab held still, so by the reduced mass the stretch of a bond to one of its atoms is too low, by up to about half where that atom is much the lighter. Reactants and products are each at their lowest found, and apart, from runs that aren't among those timed here. Atoms count as bonded within 1.22 times the sum of their covalent radii plus 0.1 Å, and hollows of different stacking aren't told apart.", "search": "The learned potential PET-MAD began 18 scans and 40 guesses with the bonds half made, and refined the lowest, which it also tried at 24 other places. Another learned potential climbed from 32 copies of the lowest tops. DFT tried 2 of the lowest paths, and a lower one may exist. Moves between sites and conformers are taken to be faster than the step. One calculator jumped between all these structures, which is the likely cause of any warning on its trajectory's energy.", "known_errors": ["Against 15 barriers of small molecules on Ru, Rh, Ir and NiAl, derived from measurements (three are those of functionals that match molecular beams, one of them RPBE), the mean absolute error was 0.41 eV (46% of the mean size) in rev-vdW-DF2, 0.50 (55%) in r²SCAN+rVV10, 0.35 (39%) in optB88-vdW and 0.16 (18%) in RPBE. On average rev-vdW-DF2 put the 7 from the gas 0.56 eV (77%) too low, the 5 splittings on the surface 0.29 eV (31%) too low and the 3 recombinations 0.28 eV (22%) too high. In rev-vdW-DF2, 29 differences between them of over 0.2 eV (0.87 on average) were 58% off, and 86% had the right sign. So rev-vdW-DF2 missed our pass mark (0.2 eV and 25%, with differences under 50% off and 85% right in sign). RPBE met it. Trends between faces are barely tested. No measured case had a halogen, a precursor or a large ligand, or was on Mo or a silicide.", "A random 162 steps were searched again on PET-MAD alone, about three times as hard and from another seed. In rev-vdW-DF2 its top was over 0.1 eV lower (about 14% of a typical barrier) in 24, and that much higher in 11. Only 10 of the lower ones were converged saddles that lead to the products, and those were at most 0.5 eV lower.", "As a test of the program alone, VASP made r²SCAN+rVV10 single points on the same structures for 1099 steps of smaller fragments without spin. Its barriers differed from our DFT code's by a mean 0.004 eV (0.6% of their mean size), and by at most 0.03."], "outcome": "The top is a saddle that was converged on DFT's forces, with a negative curvature along its mode. DFT relaxations from its two sides gave the structures before and after it. Those could stop at 0.05 eV/Å, so either may be a shelf and no true minimum.", "top_above_the_reactants_eV": {"rev-vdW-DF2": 0.66, "r²SCAN+rVV10": 0.66, "optB88-vdW": 0.68, "RPBE": 0.77, "range": "0.11 eV, 16% of their mean size (0.02 eV without RPBE)"}, "reaction_energy_eV": {"rev-vdW-DF2": -0.26, "r²SCAN+rVV10": -0.34, "optB88-vdW": -0.28, "RPBE": -0.15, "range": "0.19 eV, 74% of their mean size (0.08 eV without RPBE)", "signs": "agree"}, "rates": {"about": "By transition-state theory, at kT/h over the highest in free energy of the top and the two sides, with no tunnelling, diffusion or count of equivalent paths. Where two fragments meet, a constant is per site, and is to be multiplied by both coverages. The adsorbate's atoms vibrate harmonically on a rigid slab, with imaginary modes and those under 50 cm⁻¹ raised to that, which understates the entropy of what is loosely bound.", "°C": [200, 300, 400], "forward": {"rev-vdW-DF2_zero_point_change_to_the_top_eV": -0.18, "rev-vdW-DF2_prefactor_over_the_top_at_300_°C_per_s": "4.1e+12", "log10_rate_constant_per_s": {"rev-vdW-DF2": [7.4, 8.4, 9.1], "r²SCAN+rVV10": [7.4, 8.4, 9.0], "optB88-vdW": [7.3, 8.2, 8.9], "RPBE": [6.2, 7.4, 8.2], "range": [1.2, 1.0, 0.9], "range_without_RPBE": [0.1, 0.2, 0.2]}}, "backward": {"rev-vdW-DF2_zero_point_change_to_the_top_eV": -0.06, "rev-vdW-DF2_prefactor_over_the_top_at_300_°C_per_s": "9.3e+12", "log10_rate_constant_per_s": {"rev-vdW-DF2": [3.8, 5.4, 6.6], "r²SCAN+rVV10": [2.9, 4.7, 6.0], "optB88-vdW": [3.3, 5.1, 6.3], "RPBE": [3.7, 5.4, 6.5], "range": [0.9, 0.7, 0.6], "range_without_RPBE": [0.9, 0.7, 0.6]}}}, "in_rev-vdW-DF2": {"apart": {"CH2C(CH)OH*": "C to 3 Ru; C to 1 Ru; C to 2 Ru; H to 1 Ru", "CH2C(CH)O*": "C to 3 Ru; C to 1 Ru (×2); O to 1 Ru", "H*": "H to 3 Ru"}, "along_the_path": {"before": {"eV_against_the_top_on_the_structures_mesh": -0.48, "parting_O7–H8_Å": 0.99, "bonded": "C to 3 Ru; C to 1 Ru (×2)"}, "top": {"eV_against_the_top_on_the_structures_mesh": 0.0, "parting_O7–H8_Å": 1.38, "bonded": "C to 3 Ru; C to 1 Ru (×2); O to 1 Ru; H to 1 Ru"}, "after": {"eV_against_the_top_on_the_structures_mesh": -0.88, "parting_O7–H8_Å": 3.22, "bonded": "C to 3 Ru; C to 1 Ru (×2); O to 1 Ru; H to 3 Ru"}}, "at_the_top": {"bonds_to_the_slab_Å": {"C1–Ru(s)": [2.03, 2.19, 2.25], "C3–Ru(s)": [2.2], "C4–Ru(s)": [2.28], "O7–Ru(s)": [2.24], "H8–Ru(s)": [2.02]}, "own_bonds_Å": {"C1–H2": 1.14, "C1–C3": 1.46, "C3–C4": 1.42, "C4–H5": 1.09, "C4–H6": 1.09, "C3–O7": 1.35}, "bader_charge_e": -0.72, "bader_charges_e": {"C1": -0.42, "H2": 0.04, "C3": 0.53, "C4": -0.13, "H5": 0.06, "H6": 0.06, "O7": -1.0, "H8": 0.16}, "work_function_eV": {"clean": 5.3, "with_it": 4.95}, "d_band_centre_of_the_bonded_atoms_when_clean_eV": -1.46, "largest_move_of_a_slab_atom_Å": 0.17, "wavenumbers_cm-1": "1257i 120 174 228 298 324 386 471 557 577 665 707 748 855 886 942 966 1040 1229 1303 1425 2572 3021 3109", "structure_Å": "C1 0.00 0.00 1.47; H2 -0.83 -0.55 2.02; C3 1.32 -0.04 2.09; C4 1.91 -1.31 2.34; H5 2.95 -1.34 2.67; H6 1.28 -2.12 2.71; O7 2.05 1.09 2.15; H8 1.28 1.96 1.41; Ru(s) -1.42 -1.02 0.04; Ru(s) 1.37 -1.07 0.14; Ru(s) -0.11 1.44 0.04; Ru(s) 2.69 1.34 0.02"}}, "run_times": ["a search for a fragment's poses with the learned potential PET-MAD (72 atoms): 171 s on 16 vCPUs (AMD EPYC).", "a search for a step's saddles with the learned potential PET-MAD (72 atoms): 267 s on 16 vCPUs (AMD EPYC).", "rev-vdW-DF2 search for a saddle and its ends in our DFT code, with the learned potential PET-MAD choosing the steps (72 atoms): 666 s on 16 vCPUs (AMD EPYC).", "rev-vdW-DF2 relaxation of a slab in our DFT code (64 atoms): 29 s on 16 vCPUs (AMD EPYC).", "rev-vdW-DF2 single point on a slab in our DFT code, with a search for lower electronic states, 3 runs (64 to 72 atoms): 16 to 310 s each on 16 vCPUs (AMD EPYC).", "r²SCAN+rVV10 single point on a slab in our DFT code, with a search for lower electronic states, 2 runs (64 to 72 atoms): 130 s each on 16 vCPUs (AMD EPYC).", "optB88-vdW single point on a slab in our DFT code, with a search for lower electronic states, 2 runs (64 to 72 atoms): 32 to 54 s each on 16 vCPUs (AMD EPYC).", "RPBE single point on a slab in our DFT code, with a search for lower electronic states, 2 runs (64 to 72 atoms): 24 to 43 s each on 16 vCPUs (AMD EPYC).", "searches for saddles and their ends with a learned potential, and not DFT (72 atoms): 15 s on one shared H100.", "rev-vdW-DF2 force constants of an adsorbate by finite differences in our DFT code, 2 runs (72 atoms): 341 to 346 s each on 16 vCPUs (AMD EPYC)."]}